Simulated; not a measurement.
{"series": "C on As in InAs", "what_changes": "the dopant's concentration, and with it the shape of its ordered array", "about": "These values are gathered from the members' own records, and the series may have further members that aren't given here. A pair of members is compared in the methods that have both. The methods disagree on it if two put it in opposite orders, each by more than any stated margin, and it's otherwise too close to tell if one is within that margin. Signs are counted likewise. A percentage is null where the mean size is within the margin. Agreement between methods doesn't show that they're right.", "quantities": [{"quantity": "free electrons for each dopant, with holes negative", "methods_and_checks": ["Plane-wave PAW calculations in VASP 6.6.1 (our patched build) of ordered supercells with the undoped lattice, on r²SCAN's structures (with rVV10 in a layered host), with no spin–orbit coupling. Our own script unfolds their bands onto the host's."], "members": [{"member": "1.56% of the As sites (2.8×10²⁰ cm⁻³)", "r²SCAN": -1.0, "TASK": -1.0, "LAK": -1.0}, {"member": "3.12% of the As sites (5.6×10²⁰ cm⁻³)", "HSE06": -1.0, "r²SCAN": -1.0, "TASK": -1.0, "LAK": -1.0}, {"member": "3.7% of the As sites (6.6×10²⁰ cm⁻³)", "HSE06": -1.0, "r²SCAN": -1.0, "TASK": -1.0, "LAK": -1.0}, {"member": "6.25% of the As sites (1.1×10²¹ cm⁻³)", "note": "In r²SCAN the gap is inverted.", "HSE06": -1.0, "r²SCAN": -1.0, "TASK": -1.0, "LAK": -1.0}], "agreement": {"margin": 0.15, "all methods": {"on_each_member's_sign": {"agree": 4, "disagree": 0}, "on_each_pair's_order": {"agree": 0, "disagree": 0, "too_close_to_tell": 6}}, "TASK against r²SCAN": {"on_each_member's_sign": {"agree": 4, "disagree": 0}, "on_each_pair's_order": {"agree": 0, "disagree": 0, "too_close_to_tell": 6}, "mean_difference": 0.0, "mean_absolute_difference_as_percent_of_the_mean_size": 0.0, "mean_absolute_difference_in_changes_between_members_as_percent_of_their_mean_size": null}, "LAK against r²SCAN": {"on_each_member's_sign": {"agree": 4, "disagree": 0}, "on_each_pair's_order": {"agree": 0, "disagree": 0, "too_close_to_tell": 6}, "mean_difference": 0.0, "mean_absolute_difference_as_percent_of_the_mean_size": 0.0, "mean_absolute_difference_in_changes_between_members_as_percent_of_their_mean_size": null}, "HSE06 against r²SCAN": {"on_each_member's_sign": {"agree": 3, "disagree": 0}, "on_each_pair's_order": {"agree": 0, "disagree": 0, "too_close_to_tell": 3}, "mean_difference": 0.0, "mean_absolute_difference_as_percent_of_the_mean_size": 0.0, "mean_absolute_difference_in_changes_between_members_as_percent_of_their_mean_size": null}}}, {"quantity": "the change in the gap between the host's band edges, at the undoped lattice, in eV", "methods_and_checks": ["Plane-wave PAW calculations in VASP 6.6.1 (our patched build) of ordered supercells with the undoped lattice, on r²SCAN's structures (with rVV10 in a layered host), with no spin–orbit coupling. Our own script unfolds their bands onto the host's. None of these functionals has the carriers' dynamical screening, which narrows a real doped crystal's gap, and only the hybrid has part of their exchange. The gap's narrowing by carriers missed our check: for Si in β-Ga₂O₃ and Zn in GaAs, HSE06 gave only about 12% of that inferred from measurements, and the meta-GGAs about 5%. For 11 isovalent dopants in tetrahedral hosts and In₂O₃, HSE06's change of gap, with the lattice free, always had the measured sign, and a median error of 0.02 eV, or 18% (15 to 34% in the meta-GGAs). It missed our check on the differences between one host's dopants. The array's shape matters. For 147 dopants in two shapes of cell, scaled to one concentration, r²SCAN's change of gap differed by a median of 0.012 eV (28% of it), and for one in ten by over 0.04 eV, or more than its own size. The edges are the host's own, at Γ and at Γ, and each is the mean of any states that the dopant splits, at one k-point of the cell. Its own states, a split-off one or another valley may lie further into the gap."], "members": [{"member": "1.56% of the As sites (2.8×10²⁰ cm⁻³)", "r²SCAN": -0.043, "TASK": -0.056, "LAK": -0.054}, {"member": "3.12% of the As sites (5.6×10²⁰ cm⁻³)", "HSE06": -0.104, "r²SCAN": -0.086, "TASK": -0.11, "LAK": -0.107}, {"member": "3.7% of the As sites (6.6×10²⁰ cm⁻³)", "HSE06": -0.135, "r²SCAN": -0.113, "TASK": -0.149, "LAK": -0.14}, {"member": "6.25% of the As sites (1.1×10²¹ cm⁻³)", "note": "In r²SCAN the gap is inverted.", "HSE06": -0.182, "r²SCAN": -0.152, "TASK": -0.192, "LAK": -0.189}], "agreement": {"margin": 0.01, "all methods": {"on_each_member's_sign": {"agree": 4, "disagree": 0}, "on_each_pair's_order": {"agree": 6, "disagree": 0}}, "TASK against r²SCAN": {"on_each_member's_sign": {"agree": 4, "disagree": 0}, "on_each_pair's_order": {"agree": 6, "disagree": 0}, "mean_difference": -0.0283, "mean_absolute_difference_as_percent_of_the_mean_size": 28.7, "mean_absolute_difference_in_changes_between_members_as_percent_of_their_mean_size": 26.3}, "LAK against r²SCAN": {"on_each_member's_sign": {"agree": 4, "disagree": 0}, "on_each_pair's_order": {"agree": 6, "disagree": 0}, "mean_difference": -0.024, "mean_absolute_difference_as_percent_of_the_mean_size": 24.4, "mean_absolute_difference_in_changes_between_members_as_percent_of_their_mean_size": 23.7}, "HSE06 against r²SCAN": {"on_each_member's_sign": {"agree": 3, "disagree": 0}, "on_each_pair's_order": {"agree": 3, "disagree": 0}, "mean_difference": -0.0233, "mean_absolute_difference_as_percent_of_the_mean_size": 19.9, "mean_absolute_difference_in_changes_between_members_as_percent_of_their_mean_size": 18.2}}}, {"quantity": "the change in the gap once the lattice is free, in eV", "methods_and_checks": ["Plane-wave PAW calculations in VASP 6.6.1 (our patched build) of ordered supercells with the undoped lattice, on r²SCAN's structures (with rVV10 in a layered host), with no spin–orbit coupling. Our own script unfolds their bands onto the host's. None of these functionals has the carriers' dynamical screening, which narrows a real doped crystal's gap, and only the hybrid has part of their exchange. The gap's narrowing by carriers missed our check: for Si in β-Ga₂O₃ and Zn in GaAs, HSE06 gave only about 12% of that inferred from measurements, and the meta-GGAs about 5%. For 11 isovalent dopants in tetrahedral hosts and In₂O₃, HSE06's change of gap, with the lattice free, always had the measured sign, and a median error of 0.02 eV, or 18% (15 to 34% in the meta-GGAs). It missed our check on the differences between one host's dopants. The array's shape matters. For 147 dopants in two shapes of cell, scaled to one concentration, r²SCAN's change of gap differed by a median of 0.012 eV (28% of it), and for one in ten by over 0.04 eV, or more than its own size. The edges are the host's own, at Γ and at Γ, and each is the mean of any states that the dopant splits, at one k-point of the cell. Its own states, a split-off one or another valley may lie further into the gap. To that is added the undoped host's change of gap, in r²SCAN, under the strain that would free the doped cell."], "members": [{"member": "1.56% of the As sites (2.8×10²⁰ cm⁻³)", "r²SCAN": 0.003, "TASK": -0.01, "LAK": -0.009}, {"member": "3.12% of the As sites (5.6×10²⁰ cm⁻³)", "HSE06": -0.014, "r²SCAN": 0.004, "TASK": -0.02, "LAK": -0.017}, {"member": "3.7% of the As sites (6.6×10²⁰ cm⁻³)", "HSE06": -0.029, "r²SCAN": -0.008, "TASK": -0.043, "LAK": -0.035}, {"member": "6.25% of the As sites (1.1×10²¹ cm⁻³)", "note": "In r²SCAN the gap is inverted.", "HSE06": -0.005, "r²SCAN": 0.025, "TASK": -0.015, "LAK": -0.012}], "agreement": {"margin": 0.01, "all methods": {"on_each_member's_sign": {"agree": 0, "disagree": 1, "too_close_to_tell": 3}, "on_each_pair's_order": {"agree": 3, "disagree": 0, "too_close_to_tell": 3}}, "TASK against r²SCAN": {"on_each_member's_sign": {"agree": 0, "disagree": 1, "too_close_to_tell": 3}, "on_each_pair's_order": {"agree": 3, "disagree": 0, "too_close_to_tell": 3}, "mean_difference": -0.028, "mean_absolute_difference_as_percent_of_the_mean_size": null, "mean_absolute_difference_in_changes_between_members_as_percent_of_their_mean_size": 92.0}, "LAK against r²SCAN": {"on_each_member's_sign": {"agree": 0, "disagree": 1, "too_close_to_tell": 3}, "on_each_pair's_order": {"agree": 3, "disagree": 0, "too_close_to_tell": 3}, "mean_difference": -0.0243, "mean_absolute_difference_as_percent_of_the_mean_size": null, "mean_absolute_difference_in_changes_between_members_as_percent_of_their_mean_size": 81.0}, "HSE06 against r²SCAN": {"on_each_member's_sign": {"agree": 0, "disagree": 0, "too_close_to_tell": 3}, "on_each_pair's_order": {"agree": 2, "disagree": 0, "too_close_to_tell": 1}, "mean_difference": -0.023, "mean_absolute_difference_as_percent_of_the_mean_size": 186.5, "mean_absolute_difference_in_changes_between_members_as_percent_of_their_mean_size": 36.4}}}, {"quantity": "the Fermi level's depth into the valence band, in eV", "methods_and_checks": ["Plane-wave PAW calculations in VASP 6.6.1 (our patched build) of ordered supercells with the undoped lattice, on r²SCAN's structures (with rVV10 in a layered host), with no spin–orbit coupling. Our own script unfolds their bands onto the host's. The rise of the absorption edge, or of the Fermi level over the valence edge, missed our check: for 10 donors in oxides and GaN, HSE06's was always above the measured one, by a median of 0.24 eV, or 82%, and the meta-GGAs' by 0.23 to 0.29 eV. It had the right order in 39 of the 41 pairs of one lab's samples that differ by over 0.05 eV. Between two shapes of cell, for 120 donors and acceptors in r²SCAN, the dopant's effect on the Fermi level differed by a median of 0.006 eV (2% of its depth), and for one in ten by over 0.04 eV (9%). Its effect on the mass differed by under 4% of the mass for nine in ten."], "members": [{"member": "1.56% of the As sites (2.8×10²⁰ cm⁻³)", "r²SCAN": 0.111, "TASK": 0.115, "LAK": 0.107}, {"member": "3.12% of the As sites (5.6×10²⁰ cm⁻³)", "HSE06": 0.183, "r²SCAN": 0.172, "TASK": 0.178, "LAK": 0.166}, {"member": "3.7% of the As sites (6.6×10²⁰ cm⁻³)", "HSE06": 0.205, "r²SCAN": 0.19, "TASK": 0.197, "LAK": 0.184}, {"member": "6.25% of the As sites (1.1×10²¹ cm⁻³)", "note": "In r²SCAN the gap is inverted.", "HSE06": 0.281, "r²SCAN": 0.264, "TASK": 0.275, "LAK": 0.256}], "agreement": {"margin": 0.03, "all methods": {"on_each_member's_sign": {"agree": 4, "disagree": 0}, "on_each_pair's_order": {"agree": 5, "disagree": 0, "too_close_to_tell": 1}}, "TASK against r²SCAN": {"on_each_member's_sign": {"agree": 4, "disagree": 0}, "on_each_pair's_order": {"agree": 5, "disagree": 0, "too_close_to_tell": 1}, "mean_difference": 0.007, "mean_absolute_difference_as_percent_of_the_mean_size": 3.8, "mean_absolute_difference_in_changes_between_members_as_percent_of_their_mean_size": 4.6}, "LAK against r²SCAN": {"on_each_member's_sign": {"agree": 4, "disagree": 0}, "on_each_pair's_order": {"agree": 5, "disagree": 0, "too_close_to_tell": 1}, "mean_difference": -0.006, "mean_absolute_difference_as_percent_of_the_mean_size": 3.3, "mean_absolute_difference_in_changes_between_members_as_percent_of_their_mean_size": 2.5}, "HSE06 against r²SCAN": {"on_each_member's_sign": {"agree": 3, "disagree": 0}, "on_each_pair's_order": {"agree": 2, "disagree": 0, "too_close_to_tell": 1}, "mean_difference": 0.0143, "mean_absolute_difference_as_percent_of_the_mean_size": 6.9, "mean_absolute_difference_in_changes_between_members_as_percent_of_their_mean_size": 6.5}}}, {"quantity": "the holes' optical mass, in free electron masses", "methods_and_checks": ["Plane-wave PAW calculations in VASP 6.6.1 (our patched build) of ordered supercells with the undoped lattice, on r²SCAN's structures (with rVV10 in a layered host), with no spin–orbit coupling. Our own script unfolds their bands onto the host's. The masses missed our check against measured plasma energies: for 10 pairs of host and dopant, HSE06's median error was 32%, and the meta-GGAs' 19 to 34%. In HSE06, Mo in In₂O₃ got no mass, and counts as a miss. P in Ge was within 1%, Sn in In₂O₃ about 10% too light, C in GaAs 45% too heavy, and Nb in SrTiO₃ 65% too light. Two labs' masses for Al in ZnO themselves differ by a factor of 1.8. Between two shapes of cell, for 120 donors and acceptors in r²SCAN, the dopant's effect on the Fermi level differed by a median of 0.006 eV (2% of its depth), and for one in ten by over 0.04 eV (9%). Its effect on the mass differed by under 4% of the mass for nine in ten."], "members": [{"member": "1.56% of the As sites (2.8×10²⁰ cm⁻³)", "r²SCAN": 0.464, "TASK": 0.448, "LAK": 0.479}, {"member": "3.12% of the As sites (5.6×10²⁰ cm⁻³)", "HSE06": 0.451, "r²SCAN": 0.479, "TASK": 0.466, "LAK": 0.496}, {"member": "3.7% of the As sites (6.6×10²⁰ cm⁻³)", "HSE06": 0.457, "r²SCAN": 0.485, "TASK": 0.47, "LAK": 0.501}, {"member": "6.25% of the As sites (1.1×10²¹ cm⁻³)", "note": "In r²SCAN the gap is inverted.", "HSE06": 0.488, "r²SCAN": 0.516, "TASK": 0.501, "LAK": 0.533}], "agreement": {"margin": 0.04, "all methods": {"on_each_member's_sign": {"agree": 4, "disagree": 0}, "on_each_pair's_order": {"agree": 1, "disagree": 0, "too_close_to_tell": 5}}, "TASK against r²SCAN": {"on_each_member's_sign": {"agree": 4, "disagree": 0}, "on_each_pair's_order": {"agree": 1, "disagree": 0, "too_close_to_tell": 5}, "mean_difference": -0.0147, "mean_absolute_difference_as_percent_of_the_mean_size": 3.0, "mean_absolute_difference_in_changes_between_members_as_percent_of_their_mean_size": null}, "LAK against r²SCAN": {"on_each_member's_sign": {"agree": 4, "disagree": 0}, "on_each_pair's_order": {"agree": 1, "disagree": 0, "too_close_to_tell": 5}, "mean_difference": 0.0163, "mean_absolute_difference_as_percent_of_the_mean_size": 3.3, "mean_absolute_difference_in_changes_between_members_as_percent_of_their_mean_size": null}, "HSE06 against r²SCAN": {"on_each_member's_sign": {"agree": 3, "disagree": 0}, "on_each_pair's_order": {"agree": 0, "disagree": 0, "too_close_to_tell": 3}, "mean_difference": -0.028, "mean_absolute_difference_as_percent_of_the_mean_size": 5.7, "mean_absolute_difference_in_changes_between_members_as_percent_of_their_mean_size": null}}}, {"quantity": "the holes' optical mass over that of the undoped host's rigid bands with as many, less one, in %", "methods_and_checks": ["Plane-wave PAW calculations in VASP 6.6.1 (our patched build) of ordered supercells with the undoped lattice, on r²SCAN's structures (with rVV10 in a layered host), with no spin–orbit coupling. Our own script unfolds their bands onto the host's. Between two shapes of cell, for 120 donors and acceptors in r²SCAN, the dopant's effect on the Fermi level differed by a median of 0.006 eV (2% of its depth), and for one in ten by over 0.04 eV (9%). Its effect on the mass differed by under 4% of the mass for nine in ten."], "members": [{"member": "1.56% of the As sites (2.8×10²⁰ cm⁻³)", "r²SCAN": 2.0, "TASK": 2.0, "LAK": 2.0}, {"member": "3.12% of the As sites (5.6×10²⁰ cm⁻³)", "HSE06": 2.0, "r²SCAN": 3.0, "TASK": 3.0, "LAK": 3.0}, {"member": "3.7% of the As sites (6.6×10²⁰ cm⁻³)", "HSE06": 2.0, "r²SCAN": 3.0, "TASK": 3.0, "LAK": 3.0}, {"member": "6.25% of the As sites (1.1×10²¹ cm⁻³)", "note": "In r²SCAN the gap is inverted.", "HSE06": 4.0, "r²SCAN": 5.0, "TASK": 5.0, "LAK": 5.0}], "agreement": {"margin": 8.0, "all methods": {"on_each_member's_sign": {"agree": 0, "disagree": 0, "too_close_to_tell": 4}, "on_each_pair's_order": {"agree": 0, "disagree": 0, "too_close_to_tell": 6}}, "TASK against r²SCAN": {"on_each_member's_sign": {"agree": 0, "disagree": 0, "too_close_to_tell": 4}, "on_each_pair's_order": {"agree": 0, "disagree": 0, "too_close_to_tell": 6}, "mean_difference": 0.0, "mean_absolute_difference_as_percent_of_the_mean_size": null, "mean_absolute_difference_in_changes_between_members_as_percent_of_their_mean_size": null}, "LAK against r²SCAN": {"on_each_member's_sign": {"agree": 0, "disagree": 0, "too_close_to_tell": 4}, "on_each_pair's_order": {"agree": 0, "disagree": 0, "too_close_to_tell": 6}, "mean_difference": 0.0, "mean_absolute_difference_as_percent_of_the_mean_size": null, "mean_absolute_difference_in_changes_between_members_as_percent_of_their_mean_size": null}, "HSE06 against r²SCAN": {"on_each_member's_sign": {"agree": 0, "disagree": 0, "too_close_to_tell": 3}, "on_each_pair's_order": {"agree": 0, "disagree": 0, "too_close_to_tell": 3}, "mean_difference": -1.0, "mean_absolute_difference_as_percent_of_the_mean_size": null, "mean_absolute_difference_in_changes_between_members_as_percent_of_their_mean_size": null}}}, {"quantity": "the rise of the vertical absorption edge with holes, at the undoped lattice, in eV", "methods_and_checks": ["Plane-wave PAW calculations in VASP 6.6.1 (our patched build) of ordered supercells with the undoped lattice, on r²SCAN's structures (with rVV10 in a layered host), with no spin–orbit coupling. Our own script unfolds their bands onto the host's. None of these functionals has the carriers' dynamical screening, which narrows a real doped crystal's gap, and only the hybrid has part of their exchange. The rise of the absorption edge, or of the Fermi level over the valence edge, missed our check: for 10 donors in oxides and GaN, HSE06's was always above the measured one, by a median of 0.24 eV, or 82%, and the meta-GGAs' by 0.23 to 0.29 eV. It had the right order in 39 of the 41 pairs of one lab's samples that differ by over 0.05 eV."], "members": [{"member": "1.56% of the As sites (2.8×10²⁰ cm⁻³)", "r²SCAN": 0.178, "TASK": 0.164, "LAK": 0.153}, {"member": "3.12% of the As sites (5.6×10²⁰ cm⁻³)", "HSE06": 0.253, "r²SCAN": 0.258, "TASK": 0.231, "LAK": 0.215}, {"member": "3.7% of the As sites (6.6×10²⁰ cm⁻³)", "HSE06": 0.263, "r²SCAN": 0.268, "TASK": 0.23, "LAK": 0.217}, {"member": "6.25% of the As sites (1.1×10²¹ cm⁻³)", "note": "In r²SCAN the gap is inverted.", "HSE06": 0.364, "r²SCAN": 0.374, "TASK": 0.333, "LAK": 0.306}], "agreement": {"margin": 0.03, "all methods": {"on_each_member's_sign": {"agree": 4, "disagree": 0}, "on_each_pair's_order": {"agree": 5, "disagree": 0, "too_close_to_tell": 1}}, "TASK against r²SCAN": {"on_each_member's_sign": {"agree": 4, "disagree": 0}, "on_each_pair's_order": {"agree": 5, "disagree": 0, "too_close_to_tell": 1}, "mean_difference": -0.03, "mean_absolute_difference_as_percent_of_the_mean_size": 11.1, "mean_absolute_difference_in_changes_between_members_as_percent_of_their_mean_size": 15.4}, "LAK against r²SCAN": {"on_each_member's_sign": {"agree": 4, "disagree": 0}, "on_each_pair's_order": {"agree": 5, "disagree": 0, "too_close_to_tell": 1}, "mean_difference": -0.0468, "mean_absolute_difference_as_percent_of_the_mean_size": 17.3, "mean_absolute_difference_in_changes_between_members_as_percent_of_their_mean_size": 22.9}, "HSE06 against r²SCAN": {"on_each_member's_sign": {"agree": 3, "disagree": 0}, "on_each_pair's_order": {"agree": 2, "disagree": 0, "too_close_to_tell": 1}, "mean_difference": -0.00667, "mean_absolute_difference_as_percent_of_the_mean_size": 2.2, "mean_absolute_difference_in_changes_between_members_as_percent_of_their_mean_size": 4.3}}}, {"quantity": "the lattice's mean linear strain over the dopants' density, in Å³", "methods_and_checks": ["r²SCAN in VASP 6.6.1 (our patched build): the stress of an ordered supercell, relaxed at the undoped lattice, over the host's stiffness. Against measured lattices, for 17 dopants in Si, Ge, diamond, GaAs, GaSb and two oxides, the median error in the strain over the dopants' density was 0.25 Å³, or 9%, with every sign right, which passed our check. In those oxides, Nb's in SrTiO₃ was 1% too large, and Sn's in In₂O₃ 37% too small. It has no layered host."], "members": [{"member": "1.56% of the As sites (2.8×10²⁰ cm⁻³)", "r²SCAN": -9.9}, {"member": "3.12% of the As sites (5.6×10²⁰ cm⁻³)", "r²SCAN": -9.82}, {"member": "3.7% of the As sites (6.6×10²⁰ cm⁻³)", "r²SCAN": -9.7}, {"member": "6.25% of the As sites (1.1×10²¹ cm⁻³)", "note": "In r²SCAN the gap is inverted.", "r²SCAN": -9.65}]}]}